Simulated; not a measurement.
{"formula": "BiInO2", "space_group": "P6_3/mmc", "property": "orbital make-up of the electronic states", "method": {"name": "r²SCAN, with Löwdin's projections of the states", "program": "our DFT code", "known_error": "In our tests on 61 crystals, our DFT code and VASP agreed within 0.05 eV on a centre and 1 point on a share nine times in ten, but another choice of orbitals often changes a share by 10 to 60% of itself, and typically moves a centre by 0.1 eV, or by 0.3 for an early metal's d and 0.7 for a metal's p."}, "notes": ["Our DFT code projects the states on free atoms' orbitals, made orthogonal by Löwdin's method, and our own script averages over energy, so counts and shares are approximate.", "A shell's centre is the mean energy of the middle 80% of its filled states, over all its element's atoms, and its marks are the means around their 10% and 90% points. Its count includes its share of the bonds, so a formally empty shell has one too.", "What a shell has below the lowest energy that is counted, as in the 2s bands of N, O and F, is left out, so its count can be short.", "Energies are from the Fermi level, and states are counted down to −12 eV, or −17 for Bi 6s and In 5s. A shell may have gaps between its marks, so its centre is a mean and needn't be a level. Weight in a distant band can pull a mark far out, and the centre too.", "Densities of states are of both spins, and are converged to about 5%, except beside narrow peaks and in dips. Those at the Fermi level are averaged over about 0.1 eV, so beside a steep edge they take in its tail.", "The rest of the states lies in shells that aren't named, such as most elements' outer s, or in no orbital, as between the atoms.", "These states are calculated without spin–orbit coupling, which would split Bi 6p and In 5p."], "structure": {"cell": {"a": 3.347, "c": 13.818}, "sites": [["Bi", "2c", "1/3", "2/3", 0.25], ["In", "2a", 0, 0, 0], ["O", "4f", "1/3", "2/3", 0.0779]], "relaxed_in": "r²SCAN", "starting_structure": "a calculated one from the Alexandria database"}, "values": {"filled_shells": {"Bi 6s": {"electrons_per_atom": 1.9, "centre_eV": -10.82, "lower_mark_eV": -12.9, "upper_mark_eV": -4.6}, "Bi 6p": {"electrons_per_atom": 2.4, "centre_eV": -3.48, "lower_mark_eV": -7.0, "upper_mark_eV": -0.7}, "In 5s": {"electrons_per_atom": 0.6, "centre_eV": -6.87, "lower_mark_eV": -7.3, "upper_mark_eV": -4.5}, "In 5p": {"electrons_per_atom": 0.7, "centre_eV": -5.18, "lower_mark_eV": -6.5, "upper_mark_eV": -3.7}, "O 2p": {"electrons_per_atom": 4.9, "centre_eV": -4.46, "lower_mark_eV": -6.8, "upper_mark_eV": -2.9}}, "states_at_the_fermi_level_per_eV_per_atom": 0.13, "mean_states_per_eV_per_atom_in_ranges_from_the_fermi_level": {"−1.5 to 0 eV": 0.11, "−0.3 to 0 eV": 0.13, "0 to 0.3 eV": 0.15, "0 to 1.5 eV": 0.16}, "shares_at_the_fermi_level_percent": {"Bi 6p": 71, "O 2p": 10, "Bi 6s": 5, "In 5s": 4, "In 5p": 2, "the rest": 7}, "states_at_the_fermi_level_per_eV_per_atom_of_its_element": {"Bi 6s": 0.029, "Bi 6p": 0.38, "In 5s": 0.024, "In 5p": 0.01, "O 2p": 0.027}}, "ground_state": {"method": "r²SCAN", "program": "our DFT code", "energy_above_hull_meV_per_atom": 67, "magnetic_order": "none"}, "notes_on_the_results": {"notes": ["Within 1.5 eV of the Fermi level the density of states, per eV and atom and averaged over about 0.1 eV, is highest (0.21) at the upper end of that range. Within 1.5 eV of the Fermi level it is lowest (0.10) at −1.45 eV.", "The remaining notes are on the crystal's structure and ground state.", "Spin–orbit coupling takes the ground state's density of states at the Fermi level from 0.13 to 0.16 per eV per atom."]}, "run_times": {"this_property": ["Our DFT code, r²SCAN single point with density of states (8 atoms, 432 k-points, 2,645-point k-mesh for the density of states): 16 s on 4 vCPUs (AMD EPYC)."]}}